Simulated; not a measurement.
{"formula": "ZrPd", "space_group": "Pmma", "property": "relaxed structure and formation energy", "method": {"name": "r²SCAN", "program": "dft", "known_error": "On alloys and other crystals with few anions or none in our tests, it missed measured formation enthalpies by 0.05 eV per atom and volumes by 1.5% on average. Its competing phases and elements may have used any of our builds. Put on one zero, their energies agreed within 0.13 meV per atom in nine of ten, but about one magnetic run in fifty ended in another state."}, "notes": ["A learned potential took the relaxation's first steps, and DFT finished it. No distortion of lower symmetry was looked for, except any that an order of spins or orbitals brings, so the crystal may be unstable against one.", "The hull is built from a list of measured and predicted phases of these elements, in the same method. Most of those were relaxed by a learned potential and then loosely by DFT, which in a few left the potential's cell as it was.", "In our tests the cohesive energies of 22 transition metals missed by 0.4 eV per atom on average, and a compound carries its elements' errors in proportion.", "The states at the Fermi level are averaged over about 0.1 eV.", "The formation energy is relative to ω-Zr (lower in r²SCAN than its usual form) and fcc Pd (ferromagnetic in r²SCAN, unlike the real metal; the moments lower that metal by about 10 meV per Pd atom)."], "values": {"formation_energy_eV_per_atom": -0.619, "energy_above_hull_meV_per_atom": 61, "cohesive_energy_eV_per_atom": 5.51, "band_gap_eV": 0.0, "states_at_fermi_level_per_eV_per_atom": 0.9, "unenhanced_sommerfeld_coefficient_mJ_per_K2_per_mol_of_atoms": 2.12, "density_g_per_cm3": 8.96, "volume_Å3_per_atom": 18.31, "magnetic_order": "none", "dimensions_of_bonding": 3, "is_polar": false, "nearest_neighbours_Å": {"Zr–Pd": 2.85}, "neighbours": {"Zr": "8 Pd (4 at 2.85, 2 at 2.86 and 2 at 3.11 Å) and 4 Zr (2 at 2.99 and 2 at 3.25 Å) [anticuboctahedron]", "Pd": "8 Zr (4 at 2.85, 2 at 2.86 and 2 at 3.11 Å) and 4 Pd (2 at 2.99 and 2 at 3.06 Å) [anticuboctahedron]"}, "lowest_mixture_of_other_formulas": [{"formula": "Zr7Pd10", "space_group": "Cmce", "share_of_atoms": 0.654, "formation_energy_eV_per_atom": -0.75, "structure_is_by_analogy": true}, {"formula": "Zr2Pd", "space_group": "I4/mmm", "share_of_atoms": 0.346, "formation_energy_eV_per_atom": -0.49, "structure_is_from": "the Materials Project"}], "energy_above_that_mixture_meV_per_atom": 41}, "measured": ["Measured on ZrPd (Cm): formation enthalpy -122.6 kJ/mol (high-temperature mixing calorimetry at 1400 K).", "Measured on ZrPd (Cm): formation enthalpy -122.6 kJ/mol, or -0.6353 eV/atom (high-temperature mixing calorimetry at 1400 K)."], "structure": {"cell": {"a": 4.755, "b": 2.986, "c": 5.159}, "sites": [["Zr", "2e", 0.25, 0, 0.2151], ["Pd", "2f", 0.25, 0.5, 0.6873]], "relaxed_in": "r²SCAN", "before_relaxation": {"source": "a calculated one from the Open Quantum Materials Database", "space_group": "Pmma", "cell": {"a": 4.808, "b": 2.981, "c": 5.154}, "sites": [["Zr", "2e", 0.25, 0, 0.2111], ["Pd", "2f", 0.25, 0.5, 0.688]]}}, "notes_on_the_results": {"notes": ["The crystal lies 61 meV per atom above another structure of this formula, one from the Materials Project in space group Cmcm. That structure has a formation energy of −0.680 eV per atom and 19.0 Å³ per atom, and is listed with 4 atoms in its primitive cell. On its own mesh of k-points, that structure's gap is zero in r²SCAN. The Materials Project or the COD lists a sample in that space group.", "The relaxed crystal is itself among the listed phases, one built by analogy.", "No lower state came from starting with parallel or opposed spins."]}, "run_times": {"relaxation_and_ground_state": ["The learned potential PET-MAD, first guess at the structure, which DFT may not use (4 atoms): 15 s on 4 vCPUs (AMD EPYC).", "r²SCAN single point, 17 runs: from 7 s (4 atoms, 450 k-points, light settings) to 36 s (8 atoms, 224 k-points, spin-polarised, light settings) on 4 vCPUs (Intel Xeon), summing to 4.8 min.", "r²SCAN relaxation (4 atoms, 480 k-points, 7 steps): 21 s on 4 vCPUs (Intel Xeon).", "r²SCAN relaxation (4 atoms, 2,904 k-points, 7 steps): 27 s on 16 vCPUs (Intel Xeon).", "r²SCAN single point with band energies (4 atoms, 600 k-points, bands at 470 k-points): 16 s on 4 vCPUs (Intel Xeon).", "Together these used 30 vCPU-minutes."]}}